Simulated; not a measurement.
{"formula": "C24H40FeN2O4", "space_group": "P-1", "property": "orbital make-up of the electronic states", "method": {"name": "r²SCAN+rVV10, with Löwdin's projections of the states", "program": "our DFT code", "known_error": "In our tests on 61 crystals, our DFT code and VASP agreed within 0.05 eV on a centre and 1 point on a share nine times in ten, but another choice of orbitals often changes a share by 10 to 60% of itself, and typically moves a centre by 0.1 eV, or by 0.3 for an early metal's d and 0.7 for a metal's p."}, "notes": ["Our DFT code projects the states on free atoms' orbitals, made orthogonal by Löwdin's method, and our own script averages over energy, so counts and shares are approximate.", "A shell's centre is the mean energy of the middle 80% of its filled states, over all its element's atoms, and its marks are the means around their 10% and 90% points. Its count includes its share of the bonds, so a formally empty shell has one too.", "Energies are from the valence-band top, and states are counted down to −12 eV. A shell may have gaps between its marks, so its centre is a mean and needn't be a level. Weight in a distant band can pull a mark far out, and the centre too.", "The shares of the highest filled and the lowest empty state are means over any states that are degenerate with them. Those within 0.3 eV can differ, since a flatter band nearby can outweigh that state.", "The rest of the states lies in shells that aren't named, such as most elements' outer s, or in no orbital, as between the atoms. Most metals' empty p shells aren't projected on, so their neighbours' counts and shares take in part of that weight.", "The remaining notes are on the crystal's structure and ground state.", "In a crystal of molecules, the gap in r²SCAN+rVV10 was typically 35 to 45% narrower than by G₀W₀ in our tests."], "caution": "Some of these results are doubtful; see the notes after them.", "values": {"filled_shells": {"N 2p": {"electrons_per_atom": 3.8, "centre_eV": -7.91, "lower_mark_eV": -9.9, "upper_mark_eV": -4.2}, "H 1s": {"electrons_per_atom": 0.7, "centre_eV": -6.14, "lower_mark_eV": -10.2, "upper_mark_eV": -3.3}, "Fe 3d": {"electrons_per_atom": 6.7, "centre_eV": -0.6, "lower_mark_eV": -3.7, "upper_mark_eV": 0.0}, "C 2p": {"electrons_per_atom": 2.9, "centre_eV": -5.44, "lower_mark_eV": -9.3, "upper_mark_eV": -2.5}, "O 2p": {"electrons_per_atom": 4.7, "centre_eV": -3.73, "lower_mark_eV": -7.8, "upper_mark_eV": -1.5}}, "shares_within_0.3_eV_of_the_valence_band_top_percent": {"Fe 3d": 80, "C 2p": 17, "O 2p": 2, "the rest": 1}, "shares_within_0.3_eV_of_the_conduction_band_bottom_percent": {"Fe 3d": 46, "C 2p": 37, "O 2p": 12, "H 1s": 1, "the rest": 4}, "shares_of_the_highest_filled_state_percent": {"Fe 3d": 82, "C 2p": 17, "O 2p": 1, "the rest": 1}, "shares_of_the_lowest_empty_state_percent": {"Fe 3d": 45, "C 2p": 36, "O 2p": 11, "H 1s": 2, "the rest": 5}}, "structure": {"cell": {"a": 6.305, "b": 9.295, "c": 10.395, "alpha": 87.74, "beta": 103.1, "gamma": 89.72}, "sites": [["N", "2i", 0.2036, 0.5597, 0.9001], ["H", "2i", 0.0172, 0.4409, 0.7487], ["H", "2i", 0.0858, 0.8329, 0.8016], ["H", "2i", 0.0611, 0.6134, 0.9079], ["H", "2i", 0.1356, 0.597, 0.6955], ["H", "2i", 0.1656, 0.1144, 0.7899], ["H", "2i", 0.1597, 0.7428, 0.1358], ["H", "2i", 0.1683, 0.3074, 0.5778], ["H", "2i", 0.1752, 0.8068, 0.5539], ["H", "2i", 0.2314, 0.4771, 0.9733], ["H", "2i", 0.2974, 0.4637, 0.5356], ["H", "2i", 0.3167, 0.9594, 0.5162], ["H", "2i", 0.3344, 0.6325, 0.9161], ["H", "2i", 0.3273, 0.178, 0.4048], ["H", "2i", 0.3536, 0.8947, 0.6825], ["H", "2i", 0.3829, 0.321, 0.8142], ["H", "2i", 0.3392, 0.6669, 0.3887], ["H", "2i", 0.4694, 0.3309, 0.3721], ["H", "2i", 0.4413, 0.9378, 0.0795], ["H", "2i", 0.4767, 0.8223, 0.3568], ["H", "2i", 0.5058, 0.4789, 0.7698], ["Fe", "1a", 0, 0, 0], ["C", "2i", 0.0231, 0.067, 0.8147], ["C", "2i", 0.0197, 0.0829, 0.1792], ["C", "2i", 0.1487, 0.8578, 0.1459], ["C", "2i", 0.1661, 0.504, 0.7653], ["C", "2i", 0.2203, 0.1009, 0.1376], ["C", "2i", 0.3204, 0.3679, 0.6029], ["C", "2i", 0.2999, 0.9607, 0.1178], ["C", "2i", 0.316, 0.2381, 0.1025], ["C", "2i", 0.331, 0.8622, 0.5806], ["C", "2i", 0.3572, 0.4151, 0.7451], ["C", "2i", 0.4818, 0.2338, 0.437], ["C", "2i", 0.5071, 0.2757, 0.5795], ["O", "2i", 0.2063, 0.3542, 0.0993], ["O", "2i", 0.5005, 0.232, 0.0761]], "relaxed_in": "r²SCAN+rVV10", "starting_structure": "a measured one from the Crystallography Open Database"}, "ground_state": {"method": "r²SCAN+rVV10", "program": "our DFT code", "energy_above_hull_meV_per_atom": 102, "magnetic_order": "none"}, "notes_on_the_results": {"notes": ["What a shell has below the lowest energy that is counted, as in the 2s bands of N, O and F, is left out, so its count can be short. That limit may run through a band here, so the marks and centres of H 1s may depend on it.", "The remaining notes are on the crystal's structure and ground state.", "Its volume ends 8% smaller than in the measured structure from which it began. The calculation leaves out thermal and zero-point expansion."]}, "run_times": {"this_property": ["Our DFT code, r²SCAN+rVV10 single point with density of states (71 atoms, 36 k-points, 324-point k-mesh for the density of states): 6.0 min on 16 vCPUs (Intel Xeon)."]}}